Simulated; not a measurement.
{"formula": "Sr2Pt4AuSn3", "space_group": "P-4m2", "property": "Mössbauer parameters", "of": {"nucleus": "197Au"}, "method": {"name": "r²SCAN", "program": "dft", "known_error": "Those of linear gold(I) were 11 to 38% too small, and those of square-planar gold(III) up to 1.9 mm/s off, most of all where the measured one is near zero."}, "notes": ["Spin–orbit coupling is left out, which can move the gradients at and beside Pt, Au and Sn. In our tests it moved some heavy elements' by next to nothing, and Bi's in Bi₂Se₃ by over half."], "structure": {"cell": {"a": 4.578, "c": 10.87}, "sites": [["Sr", "2g", 0, 0.5, 0.2547], ["Pt", "1a", 0, 0, 0], ["Pt", "1b", 0.5, 0.5, 0], ["Pt", "2g", 0, 0.5, 0.6359], ["Au", "1c", 0.5, 0.5, 0.5], ["Sn", "1d", 0, 0, 0.5], ["Sn", "2g", 0, 0.5, 0.8751]], "relaxed_in": "r²SCAN", "starting_structure": "a calculated one from the Alexandria database"}, "values": {"sites": {"Au": {"isomer_shift_mm_per_s": null, "quadrupole_splitting_mm_per_s": 0.51, "Vzz_1e21_V_per_m2": 4.79, "asymmetry": 0, "Vzz_axis": "along c"}}}, "ground_state": {"method": "r²SCAN", "program": "dft", "energy_above_hull_meV_per_atom": 46, "magnetic_order": "none"}, "notes_on_the_results": {"notes": ["The parameters are for atoms at rest. Velocities are for the γ ray of 77.3 keV. The splitting has the sign of eQVzz, for the ground level's tabulated quadrupole moment Q of +547 mb (Stone, IAEA, INDC(NDS)-0833, 2021).", "At Au the isomer shift comes out as +2.04 mm/s.", "By Löwdin's projections in the DFT code, Au's d orbitals hold 9.70 electrons, and dxy + dx²−y² − (dxz + dyz)/2 − dz² is −0.02, with z along the axis of Vzz. These counts move charge from anions to cations, so they compare only between sites with like neighbours, and to about 0.03 electron. A positive imbalance makes Vzz more positive, but uneven p orbitals, which aren't counted, often outweigh it.", "The isomer shift is against a source in Pt, from the density at the nucleus by a straight line that is fitted to the measured shifts of 12 sites. It misses those by nearly a fifth of their range, so the shift isn't given as a value."]}, "run_times": {"this_property": ["r²SCAN single point with electric field gradients (10 atoms, 1,690 k-points): 2.0 min on 4 vCPUs (Intel Xeon).", "r²SCAN single point with electric field gradients on a coarser k-mesh as a check (10 atoms, 784 k-points): 1.9 min on 4 vCPUs (Intel Xeon).", "r²SCAN single point (10 atoms, 384 k-points): 39 s on 4 vCPUs (AMD EPYC).", "Together these used 18 vCPU-minutes."]}}